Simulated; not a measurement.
{"formula": "ZnAlON", "space_group": "Pmc2_1", "property": "point defect", "of": {"defect": "S on N's site"}, "method": {"name": "r²SCAN supercell at one k-point, searched from several starting structures in PBEsol, relaxed in VASP, given its energies by single points in our DFT code, corrected for its size, and set against HSE06's band edges", "program": "VASP 6.6.1 for the supercells' structures, with our DFT code for their energies, our DFT code for the band edges and the permittivity, and pydefect 0.10.1 for the correction", "known_error": "Twenty donors' levels were 0.15 eV from measured ones on average, but the seven deeper than 0.1 eV were 0.4 off and the worst 1.4; formation energies were 0.5 eV off for Schottky and Frenkel pairs, nearly all in halides, and a like calculation of neutral oxygen vacancies was 0.8 eV off. All those tests but the oxygen vacancies' had VASP's energies for the supercells, and not our DFT code's. The cells weren't relaxed again in our DFT code, which would usually change the energies only slightly."}, "notes": ["Charges from +1 to −1 were calculated, in a supercell of 64 atoms whose images lie 9.8 Å apart. There, at one mean-value k-point, away from Γ, VASP relaxed eleven defect structures with PBEsol, and then, with r²SCAN, the best at each charge that the defect held. A relaxation stops, often at its first step in the second functional, once it is predicted to gain under 4 meV more in the first or 8 meV in the second, and that gain is counted. One that runs out of steps may have up to 50 meV left. The size correction (after Kumagai and Oba) uses a static permittivity of 8.4 to 10.0 by axis.", "The remaining notes are on the crystal's structure and ground state.", "The gap of an oxide of Zn, Cd, In or tetravalent Sn in r²SCAN is often half the real one."], "caution": "Some of these results are doubtful; see the notes after them.", "values": {"host_band_gap_eV": 3.44, "stable_charges": [1, 0], "transition_levels": [{"charges": "+1/0", "above_valence_band_eV": 3.4, "below_conduction_band_eV": 0.05, "kind": "shallow donor"}], "formation_energy_with_fermi_level_at_valence_band_top_eV": {"+1": 0.24, "0": 3.63}, "formation_energy_with_fermi_level_in_mid_gap_eV": 1.96, "growth_for_these_energies": {"chemical_potentials_from_elements_at_0_K_eV": {"S": -1.96, "N": -0.16}, "in_equilibrium_with": ["elemental Zn", "solid AlN from the Materials Project", "solid ZnAl₂O₄ from the Materials Project", "solid ZnS from the Materials Project"]}}, "structure": {"cell": {"a": 3.146, "b": 5.514, "c": 5.084}, "sites": [["Zn", "2a", 0, 0.1504, 0], ["Al", "2b", 0.5, 0.3352, 0.4872], ["O", "2b", 0.5, 0.3609, 0.8456], ["N", "2a", 0, 0.1899, 0.3849]], "relaxed_in": "r²SCAN", "starting_structure": "a calculated one from the Open Quantum Materials Database"}, "ground_state": {"method": "r²SCAN", "program": "our DFT code", "energy_above_hull_meV_per_atom": 0, "magnetic_order": "none"}, "notes_on_the_results": {"notes": ["Aligned by the mean electrostatic potential, HSE06's valence-band top lies 0.74 eV below r²SCAN's, and its conduction-band bottom 0.20 eV above r²SCAN's, whose gap is 2.50 eV with the supercell's settings. Unless it is said below, a deep level stays put while those edges move, so its depth changes by that edge's shift.", "The formation energies and levels are from single points in our DFT code with r²SCAN, at the same k-point, on the structures that VASP relaxed: the perfect cell's and the defect's at charges of +1 and −1. The elements' energies are our DFT code's too, as the chemical potentials are. The structures, the spins, the orbitals that decide which states count and the band masses are VASP's. So are r²SCAN's own gap and band edges above.", "The level (+1/0) is shallow: no deeper state of its electron was found by a search that began in PBEsol, and a hydrogen-like model with a calculated band mass of 0.28 free-electron masses binds it by roughly 0.047 eV.", "At a charge of +1, it has 2 Al at 2.21 Å and 2 Zn at 2.25 to 2.28 Å, where N had 2 Al at 1.84 Å and 2 Zn at 1.97 Å.", "By these energies the crystal can't form from N₂ and O₂ at 1000 K and 1 bar (−1.03 eV for N and −1.10 eV for O), so the growth that needs the least of those gases is taken, whether or not it is the best.", "At a charge of −1 the extra electrons spread widely from each of the search's usual starting structures that settled in PBEsol, whose conduction band lies too low. So four distorted starting structures were relaxed again at a k-point where that band lies 0.81 eV higher. The lowest structure that kept those electrons localised was relaxed in r²SCAN at the usual k-point, and kept them there too.", "With the Fermi level at the valence-band top, the formation energy is 8.98 eV at a charge of −1. By these runs that charge is never stable, and in a larger cell the defect may not keep it.", "The supercell's shape and volume were held, and the strain around this S reaches its images, so the formation energies may be too high or too low.", "Only the nearest neighbours are listed, so longer bonds may be left out. HSE06 often makes so wide a gap too narrow, by a few tenths of an eV or, in the widest, by over 2 eV, so levels may lie further from one edge or both than is given, and one just inside the true gap may be missed. The edges' error also passes into the formation energies of charged states, and of those with a shallow or localised carrier."]}, "run_times": {"this_property": ["Our DFT code, r²SCAN single point (8 atoms, 108 k-points): 6 s on 4 vCPUs (AMD EPYC).", "Our DFT code, HSE06 single point with band energies (8 atoms, 108 k-points, bands at 4 k-points): 34 s on 16 vCPUs (AMD EPYC).", "Our DFT code, r²SCAN single point with band energies (8 atoms, 250 k-points, bands at 4 k-points): 9 s on 4 vCPUs (AMD EPYC).", "Our DFT code, r²SCAN DFPT Γ-point phonons, permittivity and Born charges with their ground state (8 atoms, 168 k-points, further k-points of its own for the field's response): 18 s on 16 vCPUs (AMD EPYC).", "pydefect, finite-size charge corrections, 11 runs: 2 to 3 s each on 4 vCPUs (AMD EPYC), summing to 30 s.", "Our DFT code, r²SCAN single point, 3 runs (64 atoms, 1 k-point): from 17 s (charged cell) to 25 s on 4 vCPUs (Intel Xeon), summing to 62 s.", "Its runs, timed or not, include those on the perfect crystal, and any on an element, but not those behind its hull of competing phases."]}}